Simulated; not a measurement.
{"formula": "AgAlBr3Cl", "space_group": "P1", "property": "band gap", "method": {"name": "HSE06, without phonons or spin–orbit coupling, but for the values that name the coupling", "program": "dft"}, "notes": ["Coordinates of k are in the reciprocal axes of the conventional cell."], "values": {"band_gap_eV": 4.59, "gap_type": "indirect", "valence_top_at": "zone-boundary point k = (0.5, −0.5, 0)", "conduction_bottom_at": "Γ", "least_direct_gap_eV": 4.7, "least_direct_gap_at": "Γ", "band_gap_with_spin_orbit_eV": 4.57}, "structure": {"cell": {"a": 5.784, "b": 5.811, "c": 6.681, "alpha": 115.11, "beta": 114.23, "gamma": 92.19}, "sites": [["Ag", "1a", 0, 0, 0], ["Al", "1a", 0.7594, 0.2515, 0.5062], ["Br", "1a", 0.143, 0.5859, 0.7521], ["Br", "1a", 0.4401, 0.3944, 0.2753], ["Br", "1a", 0.613, 0.1591, 0.7452], ["Cl", "1a", 0.8384, 0.9053, 0.2773]], "relaxed_in": "r²SCAN+rVV10", "starting_structure": "a calculated one from the Open Quantum Materials Database"}, "ground_state": {"method": "r²SCAN+rVV10", "program": "dft", "energy_above_hull_meV_per_atom": 12, "band_gap_eV": 3.72, "magnetic_order": "none"}, "notes_on_the_results": {"notes": ["The gap with spin–orbit coupling is HSE06's, less the 0.02 eV that the coupling takes from the gap in r²SCAN on this structure."], "on_the_method": {"known_error": "In our tests on ten ionic halides to which it gave 4 to 6 eV, HSE06 was 1.1 to 2.6 eV narrower than the measured band gap."}}, "run_times": {"this_property": ["HSE06 single point with band energies (6 atoms, 36 k-points, bands at 7 k-points): 10 s on 16 vCPUs (AMD EPYC).", "r²SCAN single point, 2 runs (6 atoms): 13 s (4×4×4 k-mesh) and 32 s (280 k-points) on 4 vCPUs (AMD EPYC).", "r²SCAN single point with band energies (6 atoms, 4×4×4 k-mesh, bands at 197 k-points): 8 s on 16 vCPUs (AMD EPYC).", "r²SCAN single point with band energies (6 atoms, 4×4×4 k-mesh, bands at 51 k-points): 19 s on 4 vCPUs (AMD EPYC).", "r²SCAN+SOC single point with band energies (6 atoms, 4×4×4 k-mesh, with a search for the band edges over many further k-points): 21 s on 16 vCPUs (AMD EPYC).", "Together these used 15 vCPU-minutes.", "Of these, the runs added for a study of the band edges with spin–orbit coupling (methods run: r²SCAN, r²SCAN+SOC) used 12 vCPU-minutes.", "A calculation may also rest on runs that weren't added for it."]}}